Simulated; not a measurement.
{"formula": "ZnO", "space_group": "P6_3mc", "property": "the electronic and static permittivities, Born charges and optical vibrations at Γ", "method": {"name": "the dielectric response, starting from the crystal as relaxed in LDA", "program": "our DFT code", "run_in": "LDA", "as_run": ["Our DFT code calculated the response to a field and the vibrations at Γ by perturbation theory in LDA, for the relaxed crystal. The k-mesh may be coarse for the vibrations. It wasn't refined further, since a small error in their forces would change the static permittivity by under 4%."], "by_quantity": ["birefringence: LDA, of the electrons alone, at long wavelengths; in size", "refractive index: LDA, of the electrons alone, at long wavelengths"], "in_general": "Perturbation theory gives the electronic permittivity and, except in most magnets, the Born charges. Where it can't take the ground state's functional, another stands in. Harmonic vibrations give the ions' part. Against measurements, r²SCAN's electronic permittivity was typically 5% off (HSE06's 2%), at worst 31% high or 66% low, and the top frequency 3%. Across 120 crystals, r²SCAN's static permittivity was typically 4% off below 20, and 21% above. Our DFT code gives the electrons' response and force constants. A repeat uses VASP. Our own scripts take slopes where runs give only forces or Berry phases, impose symmetry and sum rules, find the modes, and apply Gonze and Lee's formulas.", "caveats": ["In our tests r²SCAN's ε∞ was 7% above measurement in GaAs, but 29% in Cu₂O, whose band edge has d states."]}, "notes": ["Our DFT code calculated the response to a field and the vibrations at Γ by perturbation theory in LDA, for the relaxed crystal. The k-mesh may be coarse for the vibrations. It wasn't refined further, since a small error in their forces would change the static permittivity by under 4%."], "caution": "Some of these results are doubtful; see the notes after them.", "structure": {"cell": {"a": 3.187, "c": 5.152}, "sites": [["Zn", "2b", "1/3", "2/3", 0], ["O", "2b", "1/3", "2/3", 0.3784]], "relaxed_in": "LDA", "starting_structure": "a measured one from the Crystallography Open Database"}, "values": {"electronic_permittivity": 5.08, "static_permittivity": 9.7, "refractive_index": 2.255, "birefringence": 0.012, "lowest_optical_vibration_at_Γ_in_cm⁻¹": 90, "highest_vibration_at_Γ_without_the_longitudinal_shift_in_cm⁻¹": 554, "highest_vibration_at_Γ_with_the_longitudinal_shift_in_cm⁻¹": 559}, "notes_on_the_results": {"notes": ["Electronic permittivity ε∞, with the ions held: 5.07 in the plane of a and b and 5.12 along c, with a mean of 5.08. Well below the gap and above the vibrations, the mean gives a refractive index of 2.255, and the birefringence is 0.012, with the higher index for a field along c. In LDA, whose gaps are usually too narrow, the least direct gap is only 0.80 eV, so the index and the figures that follow from it may be too large. In our tests r²SCAN's ε∞ was 7% above measurement in GaAs, but 29% in Cu₂O, whose band edge has d states.", "Born charges in e, as means over directions: Zn +2.10, O −2.10. For a shift and a field along c they are +2.14 and −2.14.", "Static permittivity, with the ions free and the cell held: 9.42 in the plane of a and b and 10.2 along c, with a mean of 9.67. Of the 4.58 that the ions add to the mean, 2.90 comes from the vibration at 410 cm⁻¹ (kinetic energy 80% O and 20% Zn) and 1.68 from that at 392 cm⁻¹ (80% O and 20% Zn). The polar vibrations' mean frequency, weighted by what each adds and taken over inverse squares, is 403 cm⁻¹.", "Optical vibrations at Γ, without the longitudinal shift, in cm⁻¹: 90 (×2), 261, 392*, 410* (×2), 443 (×2), 554. Those marked * are infrared-active. The lowest one's kinetic energy is 85% Zn and 15% O, and the highest one's 98% O. With the field that a long polar wave brings, the highest frequency in any direction is 559 cm⁻¹, and that vibration's kinetic energy is 80% O and 20% Zn."], "on_the_method": {"caveats": ["In LDA, whose gaps are usually too narrow, the least direct gap is only 0.80 eV, so the index and the figures that follow from it may be too large."]}}, "run_times": {"this_calculation": ["Our DFT code, LDA DFPT Γ-point phonons, permittivity and Born charges with their ground state (4 atoms, 600 k-points, 1,152-point non-uniform k-mesh for the field's response in a reduced basis): 66 s on 4 vCPUs (Intel Xeon)."]}}